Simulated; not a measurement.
{"formula": "FeNi", "space_group": "Pnma", "property": "plasma frequency and Fermi velocity", "method": {"name": "r²SCAN", "program": "The DFT code and BoltzTraP2 26.3.1", "known_error": "In our tests on 28 metals, its plasma frequencies missed the measured ones by 13% in the median and were mostly too high, most of all in the magnets Fe and FeSn, at 1.7 and 2.6 times the measured."}, "notes": ["BoltzTraP2 interpolated the bands from 9614 irreducible k-points. The sums over the Fermi surface are at 300 K, without spin–orbit coupling. The plasma frequency is Drude's, unscreened. All electrons are taken to have one mean free path λ, which isn't calculated. Correlations that make electrons heavier are left out.", "These are the figures of the magnetic order that is given, and can change much with that order.", "The remaining notes are on the crystal's structure and ground state.", "r²SCAN puts the magnetic metals Cr, Fe and Co too low in energy beside many of their compounds, so one that has been made can seem unstable, most of all where that element is among its competing phases.", "r²SCAN can give a metal moments that are too large, or that the real one lacks, and can choose the wrong order."], "caution": "The crystal's structure or ground state is in some doubt; see the notes after the results.", "structure": {"cell": {"a": 8.862, "b": 4.135, "c": 4.918}, "sites": [["Fe", "4c", 0.0677, 0.25, 0.2421], ["Fe", "4c", 0.3161, 0.25, 0.4892], ["Ni", "4c", 0.0807, 0.25, 0.7498], ["Ni", "4c", 0.3321, 0.25, 0.9874]], "relaxed_in": "r²SCAN", "starting_structure": "a calculated one from the Alexandria database"}, "values": {"plasma_frequency_eV": 5.77, "rms_fermi_velocity_1e5_m_per_s": 4.29, "resistivity_times_mean_free_path_1e-16_ohm_m2": 10.7, "lowest_plasma_frequency_eV": 5.54, "highest_plasma_frequency_eV": 5.92, "resistivity_times_mean_free_path_along_best_axis_1e-16_ohm_m2": 9.44, "resistivity_times_mean_free_path_along_worst_axis_1e-16_ohm_m2": 13.3, "spin_polarisation_of_current_percent": 88}, "ground_state": {"method": "r²SCAN", "program": "dft", "energy_above_hull_meV_per_atom": 52, "magnetic_order": "ferromagnetic"}, "notes_on_the_results": {"notes": ["The plasma frequency is 5.92 eV along a, 5.84 along c and 5.54 along b, with a root mean square of 5.77.", "The resistivity times λ is 9.44 × 10⁻¹⁶ Ω m² along a, 10.0 along c and 13.3 along b, with a harmonic mean of 10.7.", "The mean plasma frequency is 5.60 eV for the majority spin and 1.38 eV for the minority spin, which add in squares. In these sums the two spins have 0.13 and 0.64 states per eV and atom, with root-mean-square velocities of 10.0 and 1.13 × 10⁵ m/s. With one relaxation time, the current's spin polarisation is 88%, in favour of the majority spin.", "The remaining notes are on the crystal's structure and ground state.", "The crystal lies 52 meV per atom above another structure of this formula, a measured one (COD 9010017) in space group P4/mmm."]}, "run_times": {"this_property": ["r²SCAN single point with band energies, 77 runs (16 atoms, 500 k-points, spin-polarised): from 39 s to 3.0 min (both of those: bands at 234 k-points) on 16 vCPUs, summing to 2.1 h.", "BoltzTraP2, band interpolation and Boltzmann transport, 4 runs (16 atoms, 23 bands): from 32 s (90 irreducible k-points) to 52 s (510 irreducible k-points) on 4 vCPUs (AMD EPYC), summing to 3.0 min.", "BoltzTraP2, band interpolation and Boltzmann transport, 2 runs (16 atoms, 23 bands): 89 s (3,568 irreducible k-points) and 6.2 min (9,614 irreducible k-points) on 32 vCPUs (AMD EPYC).", "Together these used 38 vCPU-hours."]}}